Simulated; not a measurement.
{"formula": "EuPdIn4", "space_group": "Cmcm", "property": "magnetic moments under pressure", "method": {"name": "r²SCAN, from cells of slightly less and more volume with the shape and atoms relaxed, at 0 K", "program": "dft", "known_error": "In our tests of r²SCAN on three strongly magnetic metals, the net moment's fall with pressure was within 12% of the measured one in two of them, but three times too small in YFe₂, and in 29 crystals whose d ln m/d ln V was 1 or more, another meta-GGA found no magnetic order in half, and typically differed by a factor of two in the rest."}, "notes": ["The remaining notes are on the crystal's structure and ground state.", "r²SCAN puts Eu's filled 4f levels too high, which narrows the gap of a compound of divalent Eu or closes it, and its volume can be 5% too small.", "r²SCAN can choose the wrong magnetic order in a metal."], "structure": {"cell": {"a": 4.562, "b": 17.089, "c": 7.363}, "sites": [["Eu", "4c", 0, 0.3777, 0.25], ["Pd", "4c", 0, 0.7235, 0.25], ["In", "4a", 0, 0, 0], ["In", "4c", 0, 0.5679, 0.25], ["In", "8f", 0, 0.1839, 0.0478]], "relaxed_in": "r²SCAN", "starting_structure": "a calculated one from the Materials Project"}, "values": {"log_moment_slope_with_log_volume": 0.02, "hydrostatic_bulk_modulus_GPa": 60.4}, "ground_state": {"method": "r²SCAN", "program": "dft", "energy_above_hull_meV_per_atom": 0, "magnetic_order": "antiferromagnetic"}, "notes_on_the_results": {"notes": ["With 2% less and more volume (steps of 0.02 in ln V), and the shape and atoms relaxed, in the same magnetic order, the pressure changes by +1.27 and −1.14 GPa, which is a bulk modulus of 60.4 GPa. Each 1% of volume changes a by 0.26%, b by 0.30% and c by 0.44%.", "The integral of the spin density's size, which is 1.21 μB per atom, changes by −0.03% when squeezed and by +0.03% when stretched, so d ln m/d ln V is 0.02."]}, "run_times": {"this_property": ["r²SCAN relaxation in a fixed cell, 11 runs (24 atoms, 180 k-points, spin-polarised): from 3.1 min (2 steps) to 6.0 min (4 steps) on 16 vCPUs (AMD EPYC), summing to 54 min."]}}